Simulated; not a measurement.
{"formula": "Ba5Ta4O15", "space_group": "P-3m1", "property": "point defect", "of": {"defect": "interstitial Ba"}, "method": {"name": "r²SCAN supercell at one k-point, searched from several starting structures in PBEsol, relaxed in VASP, given its energies by single points in our DFT code, corrected for its size, and set against HSE06's band edges", "program": "VASP 6.6.1 for the supercells' structures, with our DFT code for their energies, our DFT code for the band edges and the permittivity, and pydefect 0.10.1 for the correction", "known_error": "This sort of defect wasn't checked systematically, but donors' levels deeper than 0.1 eV were 0.4 eV from measured ones on average, and anion vacancies' 0.6 eV; formation energies were 0.5 eV off for Schottky and Frenkel pairs, nearly all in halides, and a like calculation of neutral oxygen vacancies was 0.8 eV off. All those tests but the oxygen vacancies' had VASP's energies for the supercells, and not our DFT code's. The cells weren't relaxed again in our DFT code, which would usually change the energies only slightly."}, "notes": ["Charges from +2 to 0 were calculated, in a supercell of 72 atoms whose images lie 10.0 Å apart. There, at one mean-value k-point, away from Γ, VASP relaxed seven defect structures with PBEsol, and then, with r²SCAN, the best at each charge that the defect held. A relaxation stops, often at its first step in the second functional, once it is predicted to gain under 4 meV more in the first or 8 meV in the second, and that gain is counted. One that runs out of steps may have up to 50 meV left. The size correction (after Kumagai and Oba) uses a static permittivity of 19 to 49 by axis.", "The remaining notes are on the crystal's structure and ground state.", "In a wide-gap oxide of Ti, V, Nb, Ta, Mo or W, the gap in r²SCAN is typically 0 to 15% below the measured edge of absorption, by our tests.", "With spin–orbit coupling a gap in r²SCAN is usually too narrow, so it needn't be nearer the real one than the gap without."], "caution": "Some of these results are doubtful; see the notes after them.", "values": {"host_band_gap_eV": 4.53, "stable_charges": null, "transition_levels": [{"charges": "+2/+1", "above_valence_band_eV": 4.49, "below_conduction_band_eV": 0.04, "kind": "shallow donor"}, {"charges": "+1/0", "above_valence_band_eV": 4.52, "below_conduction_band_eV": 0.01, "kind": "shallow donor"}], "formation_energy_with_fermi_level_at_valence_band_top_eV": {"+2": -2.64, "+1": 1.84, "0": 6.36}, "formation_energy_with_fermi_level_in_mid_gap_eV": 1.88, "growth_for_these_energies": {"favours_the_defect": "most", "chemical_potentials_from_elements_at_0_K_eV": {"Ba": -0.75}, "in_equilibrium_with": ["elemental Ta", "solid Ba₄Ta₂O₉ from the Materials Project"]}, "opposite_growth": {"chemical_potentials_from_elements_at_0_K_eV": {"Ba": -5.72}, "in_equilibrium_with": ["O₂ gas at 1000 K and 1 bar", "solid BaTa₂O₆ (structure by analogy)"], "adds_to_formation_energy_eV": 4.98}}, "structure": {"cell": {"a": 5.8, "c": 11.85}, "sites": [["Ba", "1a", 0, 0, 0], ["Ba", "2d", "1/3", "2/3", 0.2114], ["Ba", "2d", "1/3", "2/3", 0.5681], ["Ta", "2c", 0, 0, 0.3137], ["Ta", "2d", "1/3", "2/3", 0.8962], ["O", "3e", 0.5, 0, 0], ["O", "6i", 0.1633, 0.8367, 0.3859], ["O", "6i", 0.1689, 0.8311, 0.8093]], "relaxed_in": "r²SCAN", "starting_structure": "a measured one from the Crystallography Open Database"}, "ground_state": {"method": "r²SCAN", "program": "our DFT code", "energy_above_hull_meV_per_atom": 0, "magnetic_order": "none"}, "notes_on_the_results": {"notes": ["Aligned by the mean electrostatic potential, HSE06's valence-band top lies 0.70 eV below r²SCAN's, and its conduction-band bottom 0.24 eV above r²SCAN's, whose gap is 3.58 eV with the supercell's settings. These values leave out spin–orbit coupling, which narrows the ground state's gap by 0.11 eV. Unless it is said below, a deep level stays put while those edges move, so its depth changes by that edge's shift.", "The formation energies and levels are from single points in our DFT code with r²SCAN, at the same k-point, on the structures that VASP relaxed: the perfect cell's and the defect's at charges of +2, +1 and 0. The elements' energies are our DFT code's too, as the chemical potentials are. The structures, the spins, the orbitals that decide which states count and the band masses are VASP's. So are r²SCAN's own gap and band edges above, and the energy by which the perfect crystal traps a carrier, which therefore compares only roughly with the energies here.", "The level (+2/+1) is shallow: no deeper state of its electron was found by a search that began in PBEsol, and a hydrogen-like model with a calculated band mass of 0.93 free-electron masses binds it by roughly 0.04 eV. The level (+1/0) is shallow: no deeper state of its electron was found by a search that began in PBEsol, and a hydrogen-like model with a calculated band mass of 0.93 free-electron masses binds it by roughly 0.01 eV.", "At a charge of +2, it has 6 O at 2.37 to 2.75 Å, and 2 Ba atoms have moved 0.9 Å away from it.", "From its element at 0 K, whatever else that would form, it costs 0.75 eV less.", "No run was made at a negative charge, since the search stops where PBEsol shows no level of the defect's own for more electrons, so such a state isn't ruled out.", "A separate search, for the crystal's doping limits, found this defect lower, with a formation energy at the valence-band top of −3.65 eV at a charge of +3 (for a charged state, that is VASP's energy plus the two codes' difference in this study). So which charges are stable isn't settled, nor is any level or energy that this undercuts.", "These numbers aren't settled, and are only for information. The charges that came out stable are +2, +1 and 0.", "O₂ is taken as no richer than at 1000 K and 1 bar, and all else is at 0 K. With the Fermi level less than 1.32 eV above the valence-band top its energy is below zero, so it would form until it had pushed the Fermi level back.", "By this method, one electron traps itself in the perfect crystal by perhaps 0.23 eV, which is more than a shallow level here binds it. So it may trap itself beside the defect too, and that level be deeper. Only its likeliest places were calculated, so a lower one may have been missed. Only the nearest neighbours are listed, so longer bonds may be left out. In such a compound of Ta, HSE06's gap may be too wide as well as too narrow, and the levels' depths err with it. The edges' error also passes into the formation energies of charged states, and of those with a shallow or localised carrier."]}, "run_times": {"this_property": ["Our DFT code, HSE06 single point with band energies (24 atoms, 36 k-points, bands at 1 k-point): 71 s on 16 vCPUs (AMD EPYC).", "Our DFT code, r²SCAN single point with band energies (24 atoms, 75 k-points, bands at 4 k-points): 15 s on 4 vCPUs (AMD EPYC).", "Our DFT code, r²SCAN DFPT Γ-point phonons, permittivity and Born charges with their ground state (24 atoms, 36 k-points, further k-points of its own for the field's response): 56 s on 16 vCPUs (AMD EPYC).", "pydefect, finite-size charge corrections, 9 runs: 2 to 4 s each on 4 vCPUs, summing to 21 s.", "Our DFT code, r²SCAN single point, 4 runs (1 k-point): from 15 s (73 atoms, charged cell) to 2.1 min (73 atoms, spin-polarised, charged cell) on 4 vCPUs (Intel Xeon), summing to 4.1 min.", "Its runs, timed or not, include those on the perfect crystal, and any on an element, but not those behind its hull of competing phases."]}}